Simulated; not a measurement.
{"formula": "Sc2(SeO3)3·3H2O", "space_group": "R3c", "property": "effective masses", "method": {"name": "r²SCAN without spin–orbit coupling or phonons, as the bare bands' conductivity masses, averaged over each edge's carriers at 300 K", "program": "The DFT code and BoltzTraP2 26.3.1"}, "notes": ["A carrier's mass is the harmonic mean over directions.", "The distance to the next band is the least at one k-point, among the states within 0.1 eV of the edge.", "Coordinates of k are in the reciprocal axes of the conventional cell.", "The remaining notes are on the crystal's structure and ground state.", "The gap in r²SCAN is typically 20 to 30% too narrow, by our tests."], "caution": "Some of these results are doubtful; see the notes after them.", "structure": {"cell": {"a": 9.664, "c": 20.813}, "sites": [["Sc", "6a", 0, 0, 0], ["Sc", "6a", 0, 0, 0.2358], ["H", "18b", 0.0307, 0.4457, 0.1075], ["H", "18b", 0.1199, 0.2038, 0.3912], ["Se", "18b", 0.1636, 0.3871, 0.2835], ["O", "18b", 0.0641, 0.1955, 0.4311], ["O", "18b", 0.05, 0.2058, 0.7898], ["O", "18b", 0.1845, 0.4694, 0.7187], ["O", "18b", 0.182, 0.4759, 0.8446]], "relaxed_in": "r²SCAN", "starting_structure": "a measured one from the Crystallography Open Database"}, "values": {"electron_mass_mₑ": 7.2, "electron_masses_by_direction_mₑ": {"in the ab plane": 13, "along c": 3.9}, "electron_density_of_states_mass_mₑ": 9.7, "effective_density_of_conduction_states_at_300_K_per_cm3": 7.5e+20, "conduction_bottom_at": "near k = (0.03, 0, 1.07)", "distance_to_the_next_conduction_band_eV": 0.0, "hole_mass_mₑ": 13, "hole_masses_by_direction_mₑ": {"in the ab plane": 15, "along c": 10}, "hole_density_of_states_mass_mₑ": 16, "effective_density_of_valence_states_at_300_K_per_cm3": 1.5e+21, "valence_top_at": "Γ", "distance_to_the_next_valence_band_eV": 0.0}, "ground_state": {"method": "r²SCAN", "program": "dft", "energy_above_hull_meV_per_atom": 0, "magnetic_order": "none"}, "notes_on_the_results": {"notes": ["Two bands meet at the valence top, to within 5 meV.", "HSE06 puts the conduction bottom at zone-boundary point k = (0, 0.5, 1), so the electrons' masses may differ from these.", "HSE06 puts the valence top at zone-boundary point k = (0, 0.5, 1), so the holes' masses may differ from these."], "on_the_method": {"known_error": "We have no test on bands as narrow as its electrons' and holes', whose masses depend strongly on the functional, and whose real carriers often hop as small polarons."}}, "run_times": {"this_property": ["r²SCAN single point with band energies, 5 runs (46 atoms, 3×3×3 k-mesh): from 15 s (bands at 16 k-points) to 2.0 min (bands at 320 k-points) on 16 vCPUs (AMD EPYC), summing to 6.3 min.", "r²SCAN single point with band energies (46 atoms, 3×3×3 k-mesh, bands at 1 k-point): 23 s on 4 vCPUs (AMD EPYC).", "BoltzTraP2, band interpolation and Boltzmann transport (46 atoms, 20 bands, 154 irreducible k-points): 5 s on 4 vCPUs (Intel Xeon).", "Together these used 1.7 vCPU-hours."]}}